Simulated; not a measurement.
{"film": "amorphous In–Sn oxide (In:Sn = 1:1)", "defect": "one H in an oxygen vacancy", "method": "Plane-wave PAW DFT in our DFT code, at the one k-point (¼, ¼, ¼) and at the film's own fixed lattice. r²SCAN found the structures, with the middle of a smooth cutoff at 330 eV in the searches and then at 540 eV. HSE06, DD-PBE0 and HISS are single points at those structures, at 510 eV. DD-PBE0 has 1/ε∞ = 0.252 of exact exchange, by the film's calculated ε∞, and HISS is a double range-separated hybrid. An even number of electrons was relaxed without spin, and then tested for a lower magnetic state in r²SCAN, but in the hybrids only at saddles with a narrow gap. \"HSE06, relaxed\" is no single point, but has each structure converged again in HSE06. At each charge DFT relaxed starting structures about the site, and for a full shell that stayed there a learned potential proposed more. The lowest form at the site was taken, which needn't be the lowest in the cell. Where hops were searched, it then settled, step by step, into any lower minimum that it reaches with its electrons kept, either over less than 0.2 eV or, if that minimum is no hop away, by a way no higher than its lowest hop. Values are for the settled form unless they say otherwise. Only forms with the H on metal were searched, and a hydroxyl beside trapped electrons may lie lower, as one did by 1.1 eV in r²SCAN in a cell of amorphous SnO₂. Further electrons count as the defect's if a metal within 4.2 Å of the H has a good share of them, so their trap may be a new bond beside it. Some starts at −1 moved metals, an O or the H by 1 to 3 Å to make room for one, and how fast such a form arises is unknown. The learned potential followed up only the first round of those starts, and only where that gave a new or lower form. A formation energy has the Fermi level at the conduction edge, counts O from ½O₂ and H from ½H₂ at rest, and has Kumagai and Oba's correction for a charge's images. A level (q/q′) is the Fermi level at which those charges tie. Levels are counted from the same method's conduction edge in the perfect cell, with its atoms at rest, so a negative one is in the gap and a positive one in the band. A hop moves an O or H by over 1.5 Å to another site, or changes what an H is bonded to. It keeps any trapped electrons at every minimum and saddle on its way, and in r²SCAN has a barrier back of at least 0.15 eV. Its barrier is r²SCAN's highest saddle over the start, with no zero-point energy or correction for images. Where it has several, those within 0.1 eV of that one were tested too, and some lower ones, as where its prefactor is large. Its rate adds the waiting time over any of them that lengthens the wait by a quarter or more in some method. An untested one may still be the slowest. A rate is along that one way, and counts no time in any minimum but the start. A hop's end may fall further. A single hop may be undone, so these aren't the activation energies of diffusion. Rates are from harmonic transition-state theory with quantum modes and no thermal expansion, times Skodje and Truhlar's tunnelling factor for a parabolic barrier. A prefactor is one saddle's rate divided by exp(−barrier/kT), so it includes the zero-point energy, which the barrier leaves out. Every method's rate has r²SCAN's prefactor, in which any other mode within 15 cm⁻¹ of zero counts as 15. A site that has no such form, as one that traps nothing, has no value. A hop is a site's lowest of its sort in r²SCAN, even where the defect would sooner ionise. A site has no value where none of that sort was converged, and may have none where its search suggests a lower one, so those that have one needn't be typical. Nor has it one in a method in which the hop is shallow, with a filled level at its start or a counted saddle over the conduction edge or within 0.3 eV of it. Two sites of a cell that give the same values, as where they lead to one form, count once. Each quantity is over the sites that have it in all the methods shown, and a method that lacks over a fifth of its sites isn't shown. Sites are grouped by the metals about the vacant site, the hydroxyl's O or the hydride, and for a level about the O that was taken out.", "film's_making": "The film is modelled by 6 cubic and periodic cells of 154 atoms, with no surface and no hydrogen of their own. They're fully oxidised (In at +3, Sn at +4), so no cation dopes them, and they have no carriers. A learned potential cooled each from a melt, at 30 K/ps from 1,900 to 700 K, at no pressure. Its cations began mixed at random, and cells so small can't show whether they would separate. 1 more of this film's cells was dropped for beginning to crystallise. r²SCAN relaxed the cells to zero pressure, though a cube keeps a shear stress, mostly of 1 to 2 GPa, and aged them: it put a vacancy (neutral, and +2) or a proton at each O, or a hydride beside each metal atom, relaxed, undid that and relaxed again, and kept forms that were over 0.04 eV lower with no O–O or metal–metal bond. A wider search can still find lower ones. A sputtered or ALD film isn't made so, and its structure may differ.", "known_errors": {"levels": "A random sample of defects was repeated, across some tens of amorphous oxides of In or Sn with various other cations. At the same structures, 34 r²SCAN levels differed in VASP by 0.03 eV, and 70 formation energies by 0.05 (root mean squares; 2 and 4% of the gap). From each method's conduction edge, 136 levels lay on average 0.53 eV higher in r²SCAN than in the RPA with G₀W₀'s edge, and 0.38 higher in HSE06 (20 and 14% of G₀W₀'s gap). DD-PBE0's and HISS's differed from the RPA's by 2 and 4% of it (root mean squares), though their gaps are 19 and 23% wider. None of those was a one-electron level, or that of a hydroxyl's own search. The following tests are of the same methods in amorphous In–Ga–Zn oxides, and not in this film. At 34 sites r²SCAN's search was repeated with twice the effort and another seed. Of their 60 forms, 49 kept their energy within 0.05 eV. Seven came out lower, by up to 0.4 eV (about 30% of r²SCAN's gap), and four higher, by up to 0.75. Forms in five compositions were relaxed again in cells eight times as large, in r²SCAN at the lower cutoff and with no new search. Some bare vacancies then gave their electrons to the band, and fell by 0.4 to 1.5 eV (30% of r²SCAN's gap or more), so the small cell can hold forms that a film wouldn't. They were all three neutral ones whose filled level lay within 0.3 eV of the conduction edge, three of 13 from there to 0.7, and seven of nine at +1 within 0.6, but none of 13 deeper forms. With electrons kept at the defect, 39 levels moved by 0.05 eV (root mean square; 4% of that gap), and 81 formation energies by 0.06, but 20 others, in which more than five atoms move over 0.5 Å, by 0.18 (15%). Those tests were made before starts that rearrange the film were added at −1. With about twice the starts, that form's energy then stayed within 0.05 eV at 11 of 16 sites, fell at two, by up to 0.7 eV (about half of r²SCAN's gap), and rose at three, by up to 0.5. In cells eight times as large, 20 forms with two electrons trapped beside one H were relaxed again too. Five of the nine whose filled level lay over r²SCAN's conduction edge or within 0.3 eV of it gave them to the band, but none of 11 deeper ones. With their electrons kept, their levels moved by 0.05 eV (root mean square; 3% of r²SCAN's gap).", "hops": "A random sample of defects was repeated, across some tens of amorphous oxides of In or Sn with various other cations. At the same structures, 55 r²SCAN barriers differed in VASP by 0.04 eV (root mean square; 5% of their mean). Against the RPA at the same structures, 227 barriers differed by 14% of their mean in r²SCAN, 8% in HSE06, 7% in DD-PBE0 and 18% in HISS (root mean squares). On average r²SCAN's were 7% lower, and HISS's 7% higher. The following tests are of the same methods in amorphous In–Ga–Zn oxides, and not in this film. At 34 sites r²SCAN's search was repeated with twice the effort and another seed. Of their 50 lowest barriers, 37 stayed within 0.05 eV. The rest moved by a median of 24%, and three several-fold, mostly as the defect began in another form. At the full cutoff and with opposite finite differences, 12 hops' r²SCAN prefactors moved by 0.08 of a decade (root mean square; 20%), but the harmonic approximation itself wasn't tested. Converged again in cells eight times as large, in r²SCAN at the lower cutoff, 61 barriers moved by 0.10 eV (root mean square; 12% of their mean), and most where the defect rearranges the film widely. Nine more had saddles whose filled level lay over r²SCAN's conduction edge or within 0.3 eV of it, and at least four of those ionised. Even with their electrons kept at the defect, the nine fell by 25% on average (17% in HSE06 at those structures), and two by over 75%."}, "lab_check": {"levels": "Nothing that this method gives for defects in this film has been checked against measurements. Against six measured amorphous oxides with Sn or Mg, HSE06's gaps were on average 31% too narrow, and HISS's and DD-PBE0's 12 and 15% off (root mean squares). What follows is of the same method in oxides of In, Ga and Zn alone. We found no measured thermodynamic level or formation energy of this defect in an amorphous film, so those and their trends with composition are unchecked. In crystalline ZnO, r²SCAN makes H on an O site a shallow donor, as is observed. Five of hydrogen's harmonic wavenumbers in crystalline ZnO and In₂O₃ were 5.3% from measured ones in r²SCAN (root mean square, with the stretches' anharmonicity taken out), which just misses our bar of 5%. This defect's two were 8% low and 5% high. HSE06's gap of amorphous InGaZnO₄ is 21% under measured ones, and DD-PBE0's and HISS's are 8 to 9% over.", "hops": "Nothing that this method gives for defects in this film has been checked against measurements. Against six measured amorphous oxides with Sn or Mg, HSE06's gaps were on average 31% too narrow, and HISS's and DD-PBE0's 12 and 15% off (root mean squares). What follows is of the same method in oxides of In, Ga and Zn alone. We found no measured barrier or rate that is known to be this defect's, so these values are unchecked. Models of films' anneals and transistors' drift that were built on like calculations have missed their tests against measurements."}, "density_g/cm³": 6.7, "sites": "6 in 6 cells, each chosen at random, apart from its cell's others", "mean_gap_eV": {"r²SCAN": 1.06, "HSE06": 2.04, "DD-PBE0": 2.75, "HISS": 3.02, "HSE06, relaxed": 2.12}, "sites_that_trap_no_further_electrons_in_r²SCAN,_which_alone_searched_them": 0, "other_sites_by_their_stable_charge_at_the_conduction_edge,_before_any_hop": {"r²SCAN": {"+1": 6}, "HSE06": {"+1": 6}, "DD-PBE0": {"+1": 6}, "HISS": {"+1": 6}, "HSE06, relaxed": {"+1": 4}}, "the level (+1/−1) from the conduction edge, in eV": {"sites": 6, "mean": {"r²SCAN": 0.96, "HSE06": 0.82, "DD-PBE0": 0.51, "HISS": 0.51}, "standard_deviation": {"r²SCAN": 0.33, "HSE06": 0.3, "DD-PBE0": 0.31, "HISS": 0.3}, "least": {"r²SCAN": 0.65, "HSE06": 0.45, "DD-PBE0": 0.14, "HISS": 0.07}, "most": {"r²SCAN": 1.44, "HSE06": 1.26, "DD-PBE0": 0.95, "HISS": 0.95}, "note": "At 5 of those 6 sites it rests on a form that is shallow in r²SCAN, with a filled level over the conduction edge or within 0.3 eV of it, and half or more of such forms ionised in a larger cell of an In–Ga–Zn oxide."}, "the level (+1/−1) from the conduction edge once each charge has made the most downhill of its lowest few hops, if any, in eV": {"sites": 6, "mean": {"r²SCAN": 1.28, "HSE06": 1.2, "DD-PBE0": 0.88, "HISS": 0.82}, "standard_deviation": {"r²SCAN": 0.38, "HSE06": 0.39, "DD-PBE0": 0.4, "HISS": 0.42}, "least": {"r²SCAN": 0.91, "HSE06": 0.77, "DD-PBE0": 0.45, "HISS": 0.28}, "most": {"r²SCAN": 1.71, "HSE06": 1.67, "DD-PBE0": 1.36, "HISS": 1.31}, "note": "At 5 of those 6 sites it rests on a form that is shallow in r²SCAN, with a filled level over the conduction edge or within 0.3 eV of it, and half or more of such forms ionised in a larger cell of an In–Ga–Zn oxide."}, "the formation energy at charge +1, in eV": {"sites": 6, "mean": {"r²SCAN": 2.71, "HSE06": 2.65, "DD-PBE0": 2.97, "HISS": 3.28, "HSE06, relaxed": 2.69}, "standard_deviation": {"r²SCAN": 0.47, "HSE06": 0.44, "DD-PBE0": 0.44, "HISS": 0.42, "HSE06, relaxed": 0.43}, "least": {"r²SCAN": 1.93, "HSE06": 1.96, "DD-PBE0": 2.28, "HISS": 2.7, "HSE06, relaxed": 2.0}, "most": {"r²SCAN": 3.24, "HSE06": 3.24, "DD-PBE0": 3.56, "HISS": 3.92, "HSE06, relaxed": 3.26}}, "the formation energy at charge −1, in eV": {"sites": 6, "mean": {"r²SCAN": 4.63, "HSE06": 4.29, "DD-PBE0": 3.99, "HISS": 4.31}, "standard_deviation": {"r²SCAN": 0.47, "HSE06": 0.4, "DD-PBE0": 0.41, "HISS": 0.41}, "least": {"r²SCAN": 4.37, "HSE06": 4.07, "DD-PBE0": 3.76, "HISS": 4.04}, "most": {"r²SCAN": 5.57, "HSE06": 5.1, "DD-PBE0": 4.82, "HISS": 5.13}, "note": "At 5 of those 6 sites it rests on a form that is shallow in r²SCAN, with a filled level over the conduction edge or within 0.3 eV of it, and half or more of such forms ionised in a larger cell of an In–Ga–Zn oxide."}, "the trapped electrons' Kohn–Sham level, where it's the highest filled one, at charge −1, from the conduction edge, in eV": {"sites": 6, "mean": {"r²SCAN": 0.03, "HSE06": -0.47, "DD-PBE0": -1.13, "HISS": -0.98}, "standard_deviation": {"r²SCAN": 0.26, "HSE06": 0.31, "DD-PBE0": 0.32, "HISS": 0.37}, "least": {"r²SCAN": -0.33, "HSE06": -0.91, "DD-PBE0": -1.59, "HISS": -1.49}, "most": {"r²SCAN": 0.23, "HSE06": -0.23, "DD-PBE0": -0.89, "HISS": -0.66}, "note": "It leaves out any site whose level is buried in the valence band in one of these methods, and so may be too shallow. At 5 of those 6 sites it rests on a form that is shallow in r²SCAN, with a filled level over the conduction edge or within 0.3 eV of it, and half or more of such forms ionised in a larger cell of an In–Ga–Zn oxide."}, "the energy of filling the same site's vacancy from H₂, from charge 0 to +1, for each H and with electrons at the conduction edge, in eV": {"sites": 5, "mean": {"r²SCAN": -0.5, "HSE06": -0.34, "DD-PBE0": -0.04, "HISS": -0.15, "HSE06, relaxed": -0.29}, "standard_deviation": {"r²SCAN": 0.27, "HSE06": 0.35, "DD-PBE0": 0.35, "HISS": 0.45, "HSE06, relaxed": 0.35}, "least": {"r²SCAN": -0.91, "HSE06": -0.86, "DD-PBE0": -0.57, "HISS": -0.86, "HSE06, relaxed": -0.81}, "most": {"r²SCAN": -0.2, "HSE06": 0.08, "DD-PBE0": 0.39, "HISS": 0.39, "HSE06, relaxed": 0.14}}, "the energy of filling the same site's vacancy from H₂, from charge +2 to +1, for each H and with electrons at the conduction edge, in eV": {"sites": 6, "mean": {"r²SCAN": -0.09, "HSE06": -0.25, "DD-PBE0": -0.57, "HISS": -0.79, "HSE06, relaxed": -0.26}, "standard_deviation": {"r²SCAN": 0.4, "HSE06": 0.37, "DD-PBE0": 0.37, "HISS": 0.36, "HSE06, relaxed": 0.36}, "least": {"r²SCAN": -0.79, "HSE06": -0.88, "DD-PBE0": -1.21, "HISS": -1.39, "HSE06, relaxed": -0.88}, "most": {"r²SCAN": 0.3, "HSE06": 0.08, "DD-PBE0": -0.24, "HISS": -0.51, "HSE06, relaxed": 0.04}}, "the barrier of the lowest hop found at charge +1 (from H on metal to a hydroxyl), in eV": {"sites": 6, "mean": {"r²SCAN": 0.79, "HSE06": 0.83, "DD-PBE0": 0.84, "HISS": 1.03, "HSE06, relaxed": 0.82}, "standard_deviation": {"r²SCAN": 0.19, "HSE06": 0.19, "DD-PBE0": 0.19, "HISS": 0.23, "HSE06, relaxed": 0.18}, "least": {"r²SCAN": 0.51, "HSE06": 0.54, "DD-PBE0": 0.55, "HISS": 0.71, "HSE06, relaxed": 0.56}, "most": {"r²SCAN": 1.0, "HSE06": 1.08, "DD-PBE0": 1.1, "HISS": 1.4, "HSE06, relaxed": 1.09}}, "log10 of the rate per second of the lowest hop found at charge +1 (from H on metal to a hydroxyl), at 100 °C": {"sites": 6, "mean": {"r²SCAN": 3.4, "HSE06": 2.9, "DD-PBE0": 2.7, "HISS": 0.2, "HSE06, relaxed": 3.0}, "standard_deviation": {"r²SCAN": 2.2, "HSE06": 2.3, "DD-PBE0": 2.3, "HISS": 2.9, "HSE06, relaxed": 2.2}}, "log10 of the rate per second of the lowest hop found at charge +1 (from H on metal to a hydroxyl), at 250 °C": {"sites": 6, "mean": {"r²SCAN": 6.2, "HSE06": 5.8, "DD-PBE0": 5.7, "HISS": 3.9, "HSE06, relaxed": 5.9}, "standard_deviation": {"r²SCAN": 1.5, "HSE06": 1.6, "DD-PBE0": 1.6, "HISS": 2.0, "HSE06, relaxed": 1.5}}, "log10 of the rate per second of the lowest hop found at charge +1 (from H on metal to a hydroxyl), at 400 °C": {"sites": 6, "mean": {"r²SCAN": 7.8, "HSE06": 7.5, "DD-PBE0": 7.4, "HISS": 6.0, "HSE06, relaxed": 7.6}, "standard_deviation": {"r²SCAN": 1.1, "HSE06": 1.2, "DD-PBE0": 1.2, "HISS": 1.6, "HSE06, relaxed": 1.2}}}